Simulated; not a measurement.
{"formula": "Ag3AsO4", "space_group": "P-43n", "property": "Seebeck coefficient against doping and temperature", "of": {"carriers": "electrons"}, "method": {"name": "Boltzmann equation at a constant relaxation time, on r²SCAN's bands with spin–orbit coupling", "program": "The DFT code and BoltzTraP2 26.3.1", "known_error": "In our tests on six undoped semimetals at 300 K, it had the wrong sign in four, and missed the measured coefficients by 9 to 177 μV/K. In later tests with the DFT code on ScAs and WSi₂, whose bands overlap by over 1 eV, it had the right signs, and missed their small coefficients by up to 7 μV/K. In our tests on 18 doped crystals with gaps under 1 eV in r²SCAN, it missed 76 measured coefficients by 24 μV/K in the median, and nine in ten by under 100."}, "notes": ["BoltzTraP2 interpolated the bands from 66 k-points that symmetry leaves distinct, and misses further points near the edges by about 2 meV.", "The undoped values hang on the gap, and the coefficient above all on the assumption that electrons and holes have the same relaxation time.", "Each mass is that of one parabolic band with as many electrons and the same conductivity or Seebeck coefficient. Those are of the electrons alone, and count the undoped crystal's own among them.", "While one sign of carrier conducts, the coefficient depends on how the relaxation time changes with energy, and not on its length. The second set of values has scattering in proportion to the density of states, which in doped crystals missed measurements by more, nearly always falling short, and sometimes had the wrong sign.", "Doping only moves the Fermi level in the static crystal's bands, which is crude at 10²¹ per cm³. Phonon drag and polarons are left out, and whether the crystal can be so doped or so heated isn't calculated.", "The remaining notes are on the crystal's structure and ground state.", "A real form can lie above another if it is made at high pressure or temperature. DFT can also misrank two forms, as r²SCAN puts rutile above anatase, and hcp Co above bcc.", "r²SCAN puts Cu's and Ag's filled d levels too high, so such a compound's gap is typically 0.8 to 1.5 eV too narrow, and can close."], "caution": "Some of these results are doubtful; see the notes after them.", "values": {"net_doping_per_cm3": [1e+18, 1e+19, 1e+20, 1e+21], "seebeck_coefficient_microvolt_per_K": {"300 K": [-104, -123, -43, null], "600 K": [-83, -92, -81, null], "900 K": [-88, -91, -96, null]}, "seebeck_coefficient_with_scattering_by_density_of_states_microvolt_per_K": {"300 K": [-138, -96, -23, null], "600 K": [-103, -97, -47, null], "900 K": [-90, -88, -63, null]}, "conductivity_over_relaxation_time_1e18_per_ohm_m_s": {"300 K": [0.62, 1.1, 8.1, null], "600 K": [2.8, 3.1, 8.1, null], "900 K": [6.1, 6.3, 9.4, null]}, "undoped_seebeck_coefficient_microvolt_per_K": {"300 K": -94, "600 K": -82, "900 K": -88}, "undoped_seebeck_coefficient_with_scattering_by_density_of_states_microvolt_per_K": {"300 K": -143, "600 K": -104, "900 K": -91}, "undoped_conductivity_over_relaxation_time_1e18_per_ohm_m_s": {"300 K": 0.59, "600 K": 2.8, "900 K": 6.0}, "undoped_carriers_of_each_sign_per_cm3": {"300 K": 5.3e+18, "600 K": 2.9e+19, "900 K": 6.9e+19}, "fermi_level_above_the_conduction_band_bottom_eV": {"300 K": [0.03, 0.06, 0.25, null], "600 K": [0.09, 0.11, 0.24, null], "900 K": [0.17, 0.17, 0.26, null]}, "conductivity_mass_in_electron_masses": {"300 K": [0.29, 0.3, 0.35, null], "600 K": [0.33, 0.33, 0.36, null], "900 K": [0.35, 0.36, 0.37, null]}, "seebeck_mass_in_electron_masses": {"300 K": [0.27, 0.28, 0.31, null], "600 K": [0.3, 0.3, 0.31, null], "900 K": [0.31, 0.31, 0.32, null]}, "highest_power_factor_over_relaxation_time_1e10_W_per_m_K2_s": {"300 K": 1.9, "600 K": 5.3, "900 K": 9.4}, "doping_at_that_power_factor_per_cm3": {"300 K": 2e+19, "600 K": 9e+19, "900 K": 2e+20}, "seebeck_coefficient_at_that_power_factor_microvolt_per_K": {"300 K": -98, "600 K": -85, "900 K": -81}, "with_a_coefficient_of_at_least_100_microvolt_per_K": {"highest_power_factor_over_relaxation_time_1e10_W_per_m_K2_s": {"300 K": 1.9, "600 K": 4.7}, "doping_at_that_power_factor_per_cm3": {"300 K": 2e+19, "600 K": 5e+19}, "seebeck_coefficient_at_that_power_factor_microvolt_per_K": {"300 K": -102, "600 K": -100}}, "gap_of_these_bands_eV": 0.07}, "structure": {"cell": {"a": 6.139}, "sites": [["Ag", "6c", 0.25, 0.5, 0], ["As", "2a", 0, 0, 0], ["O", "8e", 0.1601, 0.1601, 0.1601]], "relaxed_in": "r²SCAN", "starting_structure": "a calculated one from the Materials Project"}, "ground_state": {"method": "r²SCAN", "program": "dft", "energy_above_hull_meV_per_atom": 9, "magnetic_order": "none"}, "notes_on_the_results": {"notes": ["The undoped crystal's own electrons and holes change the coefficient by 10 μV/K or more up to 10¹⁹ per cm³ at 300 K, up to 10¹⁹ at 600 K and up to 10²⁰ at 900 K, and the second set's often at heavier doping and lower temperature too. Those values hang on the gap, and on giving electrons and holes the same relaxation time. r²SCAN usually makes a gap too narrow. HSE06 gives these bands a gap of 1.23 eV.", "The bands have a gap of 0.07 eV, against a gap of 0.09 eV without spin–orbit coupling. A narrow gap or an overlap can change much with the method, and these results with it.", "Within 0.3 eV of their bottom, the conduction bands have minima at Γ (one valley).", "A null Seebeck coefficient at one doping is where the Fermi level would lie over 0.5 eV beyond the gap, which wasn't calculated.", "The highest power factor is sought among the dopings of 10¹⁷ to 10²¹ per cm³ that give the coefficient the carriers' own sign, and leave the Fermi level within 0.5 eV of the gap. At 300, 600 and 900 K its coefficient is under 100 μV/K in size, so the carriers' own conduction of heat would leave a poor thermoelectric.", "The remaining notes are on the crystal's structure and ground state.", "The crystal lies 9 meV per atom above another structure of this formula, one built by analogy with a form of Ag₃VO₄, in space group C2/c."]}, "run_times": {"this_property": ["r²SCAN+SOC single point with band energies, 3 runs (16 atoms, 256 k-points): from 48 s (bands at 8 k-points) to 3.0 min (bands at 75 k-points) on 16 vCPUs, summing to 4.9 min.", "BoltzTraP2, band interpolation and Boltzmann transport (16 atoms, 18 bands, 66 irreducible k-points): 5 s on 4 vCPUs (Intel Xeon).", "BoltzTraP2, band interpolation and search for valleys (16 atoms, 18 bands, 66 irreducible k-points): 2 s on 4 vCPUs (Intel Xeon).", "Together these used 79 vCPU-minutes."]}}